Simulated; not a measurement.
{"formula": "SrNi2Sn", "space_group": "Pmma", "property": "optical response and colour of a metal", "method": {"name": "r²SCAN", "program": "dft", "known_error": "In our tests on 21 metals, its reflectance near 633 nm missed the measured one by 4 percentage points in the median, but by 19 to 28 in copper, TiN and AuAl₂, and in an earlier test by 38 in VN."}, "notes": ["The spectrum is that of independent particles, without local fields or spin–orbit coupling. The free electrons' damping isn't calculated, but taken as 0.1 eV. The transitions between bands are smeared by 0.1 eV, and their lifetimes, which would smooth peaks and dips, are left out.", "A reflectance is a flat surface's at normal incidence, and the colour is that of its mirror reflection in daylight. They and ε are means over polarisations. The film is free-standing and has that mean ε, and the sunlight is AM1.5G. The sphere is far smaller than the wavelength, and a value for a range is a mean over photon energy.", "The lowest plasmon is taken as the first energy at which ε₁ rises through zero with an ε₂ under 2, or under 5 if that zero is sharp. The strongest peak of energy loss can lie far higher. Over 8 eV ε₁ often grazes zero, so the plasmon can be many eV wide, and another zero could have counted. Its energy hasn't been tested against measurement."], "caution": "The crystal's structure or ground state is in some doubt; see the notes after the results.", "values": {"unscreened_plasma_energy_of_free_electrons_eV": 3.48, "least_unscreened_plasma_energy_over_polarisations_eV": 3.26, "polarisation_of_plasmon_and_onset": "along a", "lowest_plasmon_eV": 12.36, "interband_onset_eV": null, "reflectance_percent": {"450 nm": 50, "550 nm": 51, "633 nm": 56, "650 nm": 56}, "permittivity_at_633_nm": {"ε1": -4.9, "ε2": 14}, "interband_ε2": {"0.5 eV": 86, "0.75 eV": 52, "1 eV": 30, "1.25 eV": 23, "1.5 eV": 15, "2 eV": 13, "3 eV": 7.2, "5 eV": 5.2}, "plasmonic_quality_−ε1/ε2_at_633_nm": 0.36, "colour_CIELAB": {"L*": 78, "a*": 2, "b*": 3, "C*": 4}, "sunlight_absorbed_by_an_opaque_piece_percent": 39, "daylight_through_a_10_nm_film_percent": 36, "width_of_hyperbolic_range_eV": 0.0, "absorption_of_a_small_sphere_in_water_um2_per_um3": {"400 to 700 nm": 27, "700 to 1350 nm": 6.7}, "mean_interband_ε2_from_800_to_2500_nm": 37}, "structure": {"cell": {"a": 5.401, "b": 4.033, "c": 7.449}, "sites": [["Sr", "2e", 0.25, 0, 0.3029], ["Ni", "2b", 0, 0.5, 0], ["Ni", "2e", 0.25, 0, 0.9152], ["Sn", "2f", 0.25, 0.5, 0.704]], "relaxed_in": "r²SCAN", "starting_structure": "a calculated one from the Alexandria database"}, "ground_state": {"method": "r²SCAN", "program": "dft", "energy_above_hull_meV_per_atom": 119, "magnetic_order": "none"}, "notes_on_the_results": {"notes": ["The free electrons' plasma energy is 3.48 eV (3.6 along a, 3.5 along b and 3.3 along c). The plasmon is given for light polarised along a, where the crystal conducts best. That polarisation's ε₁ first rises through zero at 3.26 eV, but with an ε₂ of 5.0 that is too damped to count as a plasmon. With such a loss a zero counts only if its width is under a fifth of its energy, and this one's width is 1.29 eV. The lowest zero that is sharp, or has little loss, is the plasmon at 12.36 eV.", "For light polarised along a, the ε₂ of the transitions between bands is already over 1 at 0.3 eV, the lowest energy that is looked at, so no onset is given. A clear window, in which it stays under 1 just above the plasmon, is looked for only where the plasmon lies under 5 eV.", "At 633 nm, depending on the polarisation, it reflects 57% along a, 59% along b and 52% along c, a contrast of 6 points by the unrounded values.", "The absorption of a small sphere of it in water has no strong, clear peak between 0.5 and 5 eV, but rises to 83 μm² per μm³ by 5 eV. The sphere's plasmon needs ε₁ near −3.5 and a small ε₂.", "From 3.27 eV to 5.16 eV, ε₁ is negative for one polarisation and positive for another, and that is the widest of several such stretches. But to count as hyperbolic it has to be larger in size than ε₂ in both, and no such range is 0.05 eV wide. Within that stretch it comes nearest at 4.80 eV, where ε is 0.90 + 5.3i along a, −1.6 + 4.0i along b and −2.7 + 7.0i along c.", "The remaining notes are on the crystal's structure and ground state.", "Another structure of this formula, one built by analogy with a form of SrNi₂Ge, in space group P6_3/mmc, lies 43 meV per atom below the crystal."]}, "run_times": {"this_property": ["r²SCAN single point with independent-particle optics (8 atoms, 360 k-points, 180-point k-mesh for the optics, 139 bands, k·p interpolation between the k-points): 2.5 min on 4 vCPUs (Intel Xeon)."]}}